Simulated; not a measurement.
{"formula": "InGe2NbO8", "space_group": "I-4m2", "property": "orbital make-up of the electronic states", "method": {"name": "r²SCAN, with Löwdin's projections of the states", "program": "our DFT code", "known_error": "In our tests on 61 crystals, our DFT code and VASP agreed within 0.05 eV on a centre and 1 point on a share nine times in ten, but another choice of orbitals often changes a share by 10 to 60% of itself, and typically moves a centre by 0.1 eV, or by 0.3 for an early metal's d and 0.7 for a metal's p."}, "notes": ["Our DFT code projects the states on free atoms' orbitals, made orthogonal by Löwdin's method, and our own script averages over energy, so counts and shares are approximate.", "A shell's centre is the mean energy of the middle 80% of its filled states, over all its element's atoms, and its marks are the means around their 10% and 90% points. Its count includes its share of the bonds, so a formally empty shell has one too.", "What a shell has below the lowest energy that is counted, as in the 2s bands of N, O and F, is left out, so its count can be short.", "Energies are from the valence-band top, and states are counted down to −12 eV, or −17 for In 5s and Ge 4s. A shell may have gaps between its marks, so its centre is a mean and needn't be a level. Weight in a distant band can pull a mark far out, and the centre too.", "The shares of the highest filled and the lowest empty state are means over any states that are degenerate with them. Those within 0.3 eV can differ, since a flatter band nearby can outweigh that state.", "The rest of the states lies in shells that aren't named, such as most elements' outer s, or in no orbital, as between the atoms. Most metals' empty p shells aren't projected on, so their neighbours' counts and shares take in part of that weight.", "These states are calculated without spin–orbit coupling, which would split In 5p.", "The remaining notes are on the crystal's structure and ground state.", "In a wide-gap oxide of Ti, V, Nb, Ta, Mo or W, the gap in r²SCAN is typically 0 to 15% below the measured edge of absorption, by our tests."], "values": {"filled_shells": {"In 5s": {"electrons_per_atom": 0.5, "centre_eV": -4.9, "lower_mark_eV": -7.0, "upper_mark_eV": -2.2}, "In 5p": {"electrons_per_atom": 0.7, "centre_eV": -3.28, "lower_mark_eV": -5.6, "upper_mark_eV": -1.1}, "Ge 4s": {"electrons_per_atom": 0.5, "centre_eV": -6.87, "lower_mark_eV": -7.8, "upper_mark_eV": -4.1}, "Ge 4p": {"electrons_per_atom": 0.9, "centre_eV": -3.83, "lower_mark_eV": -5.5, "upper_mark_eV": -1.6}, "Nb 4d": {"electrons_per_atom": 2.4, "centre_eV": -3.58, "lower_mark_eV": -5.9, "upper_mark_eV": -1.6}, "O 2p": {"electrons_per_atom": 4.9, "centre_eV": -2.25, "lower_mark_eV": -5.5, "upper_mark_eV": -0.4}}, "shares_within_0.3_eV_of_the_valence_band_top_percent": {"O 2p": 97, "the rest": 2}, "shares_within_0.3_eV_of_the_conduction_band_bottom_percent": {"Nb 4d": 69, "O 2p": 19, "Ge 4p": 5, "In 5p": 1, "the rest": 5}, "shares_of_the_highest_filled_state_percent": {"O 2p": 99, "the rest": 1}, "shares_of_the_lowest_empty_state_percent": {"Nb 4d": 68, "O 2p": 14, "Ge 4p": 8, "In 5p": 3, "Ge 4s": 1, "the rest": 6}}, "structure": {"cell": {"a": 6.615, "c": 6.268}, "sites": [["In", "2a", 0, 0, 0], ["Ge", "2b", 0, 0, 0.5], ["Ge", "2c", 0, 0.5, 0.25], ["Nb", "2d", 0, 0.5, 0.75], ["O", "8i", 0.1987, 0, 0.3167], ["O", "8i", 0.3187, 0, 0.9527]], "relaxed_in": "r²SCAN", "starting_structure": "a calculated one from the Alexandria database"}, "ground_state": {"method": "r²SCAN", "program": "our DFT code", "energy_above_hull_meV_per_atom": 97, "magnetic_order": "none"}, "run_times": {"this_property": ["Our DFT code, r²SCAN single point with density of states (12 atoms, 6×6×6 k-mesh, 12×12×12 k-mesh for the density of states): 21 s on 16 vCPUs (AMD EPYC)."]}}